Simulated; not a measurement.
{"formula": "HfTeO5", "space_group": "C2/c", "property": "surface energy and band edges", "of": {"face": "(1 1 -2)", "termination": "2 O, with O at 0.52 Å beneath it as cut"}, "method": {"name": "r²SCAN on a slab, with HSE06 for the band edges that are marked so", "program": "dft", "known_error": "In our tests on ten faces, ionisation energies were on average 0.4 eV off in HSE06 and 0.8 in r²SCAN, and up to 1.1 and 1.7 too low (MgO), and seven faces' affinities 0.3 and 0.4 eV off on average, and up to 0.9 and 1.2; the surface energy is untested."}, "notes": ["The band edges are the crystal's own, and leave out the face's states in the gap.", "The cut breaks 7.2 Hf–O (2.11 to 2.35 Å) and 3.6 Te–O (1.95 Å) bonds per nm², for the two new faces together.", "The slab is bare and stoichiometric. A learned potential (PET-OMat) chose its cut and starting positions, from which r²SCAN relaxed it, with its middle held. A reconstruction may have been missed.", "The values leave out spin–orbit coupling.", "The remaining notes are on the crystal's structure and ground state.", "The gap in r²SCAN is typically 20 to 30% too narrow, by our tests."], "values": {"surface_energy_J_per_m2": 0.97, "ionisation_energy_eV": 7.57, "electron_affinity_eV": 4.82, "ionisation_energy_hse06_eV": 8.42, "electron_affinity_hse06_eV": 4.52, "gap_at_face_eV": 2.13, "filled_surface_states_above_valence_top_eV": 0.36, "empty_surface_states_below_conduction_bottom_eV": 0.25, "tensile_surface_stress_averaged_over_directions_N_per_m": 2.8, "outer_atoms_move_out_from_slab_middle_A": {"O": {"least": -0.11, "greatest": 0.04}}}, "structure": {"cell": {"a": 8.514, "b": 6.193, "c": 7.339, "beta": 115.41}, "sites": [["Hf", "4e", 0, 0.4636, 0.25], ["Te", "4a", 0, 0, 0], ["O", "4e", 0, 0.1047, 0.25], ["O", "8f", 0.0122, 0.3045, 0.966], ["O", "8f", 0.2409, 0.023, 0.6256]], "relaxed_in": "r²SCAN", "starting_structure": "a calculated one from the Alexandria database", "slab": {"atoms": 84, "thickness_A": 18.9, "surface_cell": {"a": 5.26, "b": 10.54, "gamma": 93.8}}}, "ground_state": {"method": "r²SCAN", "program": "dft", "energy_above_hull_meV_per_atom": 0, "magnetic_order": "none"}, "run_times": {"this_property": ["The learned potential PET-OMat, first guess at the structure, which DFT may not use (14 atoms): 7 s on 4 vCPUs (AMD EPYC).", "The learned potential PET-OMat, screening and relaxations of candidate slabs, 3 runs (at most 128 atoms): from 3.5 min (1 face) to 18 min (16 faces) on 16 vCPUs (AMD EPYC), summing to 25 min.", "r²SCAN relaxation in a fixed cell, 2 runs (56 atoms, 8 k-points, cell with vacuum): 81 s (8 steps) and 5.5 min (11 steps) on 4 vCPUs.", "r²SCAN single point, 3 runs: from 8 s (14 atoms, 64 k-points) to 44 s (56 atoms, 8 k-points, cell with vacuum) on 4 vCPUs, summing to 68 s.", "r²SCAN single point, 2 runs: 21 s (56 atoms, 8 k-points, cell with vacuum) and 98 s (28 atoms, 616 k-points) on 16 vCPUs (AMD EPYC).", "r²SCAN relaxation in a fixed cell, 4 runs (cell with vacuum): from 51 s (42 atoms, 12 k-points, 9 steps) to 1.7 min (70 atoms, 12 k-points, 9 steps) on 16 vCPUs (AMD EPYC), summing to 4.8 min.", "r²SCAN single point, 12 runs: from 11 s (42 atoms, 6 k-points, cell with vacuum) to 12 min (140 atoms, 44 k-points, cell with vacuum) on 16 vCPUs (AMD EPYC), summing to 23 min.", "r²SCAN single point, 2 runs: 13 s (14 atoms, 60 k-points) and 29 s (28 atoms, 40 k-points) on 4 vCPUs (AMD EPYC).", "r²SCAN single point with band energies, 3 runs (cell with vacuum): from 81 s to 87 s (both of those: 84 atoms, 8 k-points, bands at 22 k-points) on 16 vCPUs (AMD EPYC), summing to 4.2 min.", "r²SCAN single point with band energies, 2 runs (14 atoms, bands at 1 k-point): 7 s (45 k-points) and 9 s (63 k-points) on 4 vCPUs (AMD EPYC).", "HSE06 single point with band energies (14 atoms, 63 k-points, bands at 3 k-points): 21 s on 16 vCPUs (AMD EPYC).", "HSE06 single point, 3 runs (6 k-points, cell with vacuum): from 51 s (42 atoms) to 2.4 min (56 atoms) on 16 vCPUs (AMD EPYC), summing to 5.2 min.", "Together these used 18 vCPU-hours.", "These runs were for 4 cuts of its faces together."]}}